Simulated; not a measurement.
{"title": "H• breaking the Ge–Ge back bond of (*Ge)₃GeF, on Ge(111), with one F on each top Ge atom", "sort": "a radical's attack on a back bond", "process": "chemical etching, by neutral molecules or atoms in a vacuum, with no ions, light or solvent", "equation": "(*Ge)₃GeF + H(g) → (*Ge)₂GeHF + *Ge•", "notation": "A star marks an atom that is bound to the rest of the solid, a dot a dangling bond, and (g) one molecule or atom in the gas.", "surface": "Ge(111), with one F on each top Ge atom. It was made from the H-ended face, with F in place of each H.", "molecules": ["H, hydrogen atom"], "series": [{"series": "A radical breaks one of a surface atom's bonds (the surface: Ge(111), with one F on each top Ge atom; the site: 1; the bond: to *Ge (a back bond); the atom's end groups: F; the atom's bonds to the solid: 3; the atom that the radical attacks: the reacting one)", "what_changes": "the etchant", "here": "H"}, {"series": "A radical breaks one of a surface atom's bonds (the etchant: H; the atom's end groups: F; the atom's bonds to the solid: 3; the atom that the radical attacks: the reacting one; the kind of bond: one to the solid)", "what_changes": "the surface and its site, and where an atom has unlike bonds the one that breaks", "here": "Ge(111), with one F on each top Ge atom; site 1; (*Ge)₃GeF; bond to *Ge (a back bond)"}, {"series": "A radical breaks one of a surface atom's bonds (the etchant: H; the surface: Ge(111), with one F on each top Ge atom; the site: 1; the atom's end groups at first: F; the atom that the radical attacks: the reacting one; the kind of bond: one to the solid; the earlier steps' gas: F₂)", "what_changes": "the number of earlier steps on that atom", "here": "0, (*Ge)₃GeF, bond to *Ge (a back bond)"}, {"series": "A radical breaks one of a surface atom's bonds (the etchant: H; the surface: Ge(111), with one X on each top Ge atom; the site: 1; the bond: to *Ge (a back bond); the atom's end groups: X; the atom's bonds to the solid: 3; the atom that the radical attacks: the reacting one)", "what_changes": "the halogen X", "here": "F"}], "method": {"slab": "The slab was cut from the bulk crystal, with 3 bilayers and an H-capped back. The lowest bilayer and its H are held. For this record DFT relaxed all but the 27 held atoms of the slab's 72 (Ge₅₄H₉F₉), in a periodic cell of 12.00 by 12.00 Å at 120° (1.25 nm²) that is 25 Å high. The cell's sides and the held atoms' places were set beforehand, with our DFT code, another plane-wave PAW code.", "dft": "Plane-wave PAW DFT in VASP 6.6.1, with a cutoff of 500 eV, a 2×2 mesh of k-points shifted from Γ by 0.5 and 0.5 of a step, Gaussian smearing of 0.01 eV and a dipole correction. Each gas is one molecule in a box, at the same cutoff. The PAW datasets are VASP's F_GW_new, Ge_GW, Ge_d and H_GW, whose projectors are applied in real space on slabs. Of an element's two, the one with the d shell as valence is for its atoms in the bonds that the search named, those that leave, those bound to N, O or F before the step, and a gas's. Structures were converged on r²SCAN+rVV10's own forces, to 0.045 eV/Å unless a doubt says otherwise, by our optimiser, in which a learned potential only chooses the next point. Each energy is then a single point from a fresh start, with its total moment held at a whole number. Where a closed shell on a slab had orbitals that polarise easily, or a narrow gap, a start with opposed moments was tried too, and a triplet if that won, if the gap was narrow or, in r²SCAN+rVV10, if one atom had filled and empty levels close together. A molecule with a small gap was tried at other total moments. Other methods began from r²SCAN+rVV10's moments, and on a slab kept an open shell's total. The lowest state is given, and that search can miss a lower one. The values in HSE06-D3(BJ), rev-vdW-DF2 and RPBE are such single points on r²SCAN+rVV10's structures, and not those methods' own minima or saddles. RPBE has no dispersion term, so can put a state that dispersion binds, as it does a large adsorbed molecule, far too high. Short launches in RPBE start each run, seed its spins, and print the charges of r²SCAN+rVV10's orbitals, which they then hold still. Their energies and forces, of which VASP can warn, aren't used. HSE06's exact exchange is on VASP's coarser grid (PRECFOCK = Fast), which by an estimate puts about 1% of such cases off by 0.02 to 0.05 eV, or over 10% of a small value.", "search": "Paths were searched with the potential PET-MAD (PET-MAD-S 1.6, learned from r²SCAN without spin), with D3(BJ) added. From 3 choices of reacting atoms it relaxed 80 poses with the bonds half made, tried to climb from 7 of them to saddles, and drove the bonds from 26 other starts, and found 0 paths. The lowest paths, if any, were then tried in DFT. A lower path, or another reaction altogether, may exist. Any barrier between the gas and the path's start wasn't searched for in DFT. Beside those counts, a second search from 26 new starts, with another learned potential, offered DFT one further path. Paths that begin after some other reaction were refused. The lowest product was also sought by a second search, from new starts. Products with no other broken bond were also sought from every side of the bond. The searches for paths gave DFT none of this step. In a further try DFT led the etchant to the bond along 5 open lines, which PET-MAD had helped to choose. On a line, one of the etchant's atoms was held near points 0.2 Å apart while the rest relaxed roughly, and was then let go. Saddles were sought freely from the humps of any line that ended as asked. Of 5 starts, 3 gave the step's new bonds with no other change, and 2 took the etchant to another atom or bond. The path that is given came from that try.", "clusters": "A value “on a cluster” is the slab's in HSE06-D3(BJ), plus the named method's less HSE06-D3(BJ)'s on H16FGe7, which is cut from each structure around the reacting atoms, with H on its 15 cut bonds. A gas is its own cluster. Those runs are PySCF's, all-electron and scalar-relativistic (X2C), with density fitting and no counterpoise correction. The functionals are in x2c-TZVPPall with added diffuse functions, and the VV10 and rVV10 terms are evaluated on densities that were converged without them. Whatever the cluster leaves out, such as most of a molecule's binding by dispersion, stays the hybrid's. As a test of the cut, the change from r²SCAN+rVV10 to HSE06-D3(BJ) in the reaction energy differs by 0.05 eV between cluster and slab, or 5% of that value. In six steps of deposition, ωB97M-V's values on a cluster lay a mean 0.07 eV (6%) from its values on the whole slab in our DFT code, mostly binding more, and 0.19 eV (25%) for one adsorption.", "zero_point_terms": "They are harmonic, from the vibrations of 9 atoms at and around the reacting bonds, with all the others held. DFT's are from central differences of 0.03 Å, which soften the turning of an X–H, so that a free H₂'s or HF's reads up to about 200i cm⁻¹. "}, "known_errors": ["For five abstractions of H from silanes and germane by H or Br atoms in the gas, whose measured activation energies are 0.03 to 0.22 eV, r²SCAN+rVV10 and HSE06-D3(BJ) gave no barrier, and CCSD(T) on r²SCAN+rVV10's paths was 67% too low, so all missed our mark. The highest step of one atom's removal didn't predict the measured activation energies of eight whole etches of Si and SiO₂, and missed our mark. Three of those, all by halogens or their atoms, had a stage for which no path to a stable product was found, and the other five were off by 0.8 eV on average (about 80%). These checks, and any counts of repeated searches, are from calculations in our DFT code, another code. The quickest 26 of 28 steps that were searched afresh in both codes had the same sort of outcome, though in one a search found only a part of the path. Their r²SCAN+rVV10 barriers and other energies differed by a mean 0.018 eV (under 2%), and by at most 0.05 eV but for two reaction energies (0.13 and 0.28 eV), whose searches probably found different products. The other 2 weren't compared.", "In a random 44 steps with a whole barrier, a harder search from another seed moved that by a mean 0.04 eV (3%), and lowered no highest saddle by over 0.05 eV, but in two it found only a barrier 0.3 or 0.5 eV (5 or 48%) higher. Of eight with a partial or stray path, it lowered one by 1.05 eV (75% of those barriers' mean). Of 11 with no barrier, it gave a saddle in one. ", "Energies are electronic ones, extrapolated to no smearing, with no zero-point, thermal or entropy terms and no spin–orbit coupling. They hold for this slab and coverage, and the slab's size wasn't varied for this case."], "doubts": ["Semilocal DFT spreads an unpaired electron too widely, which usually lowers a radical's barriers, and can remove them.", "Some of these results are doubtful; see the notes after them."], "reacting_bonds": {"mechanism_searched": "The radical binds to the reacting Ge atom, and the bond parts. An attack on the bond's other atom is another step.", "site_and_mechanism": "directly", "bonds_to_form": ["Ge46–H73"], "bonds_to_break": ["Ge46–Ge40"]}, "outcome": "No barrier was found along this path. DFT followed it to the reacted state. It starts 0.04 eV below the reactants apart, with the gas's nearest atom 2.7 Å from one of the surface's. The etchant was led in along one line, and was let go 2.0 Å from the atom at which it was aimed. From any point to a later one the energy rose by no more than 0.01 eV. A free etchant may well be drawn to another atom first.", "values": [{"quantity": "barrier from the path's start to its end", "definition": "No saddle was found, in r²SCAN+rVV10. The other methods didn't test that.", "eV": {"r²SCAN+rVV10": 0.0}}, {"quantity": "reaction energy", "definition": "The energy of the path's end less that of the reactants apart. It's negative where the step releases energy. The product is the minimum in which this path ends, and may not be the lowest.", "eV": {"r²SCAN+rVV10": -1.08, "HSE06-D3(BJ)": -0.9, "rev-vdW-DF2": -1.26, "RPBE": -0.97, "ωB97M-V on a cluster": -1.03}, "agreement": "The slab's 3 methods with dispersion agree on the sign, and span 0.36 eV, or 33% of r²SCAN+rVV10's value. RPBE, without dispersion, has the same sign as r²SCAN+rVV10.", "zero_point_term_to_add_eV": {"r²SCAN+rVV10": 0.19}}], "notes": ["A separate search over sites and conformers found no product of this equation alone that lies more than 0.05 eV below this path's.", "HSE06-D3(BJ)'s values, and any that build on them, are less sure for the path's end, where r²SCAN+rVV10's gap is under 0.3 eV, since exact exchange on so few k-points can open a false gap."], "states": {"about": "All of these are r²SCAN+rVV10's, unless a key names another method. An atom's number is its place in the cell, and a bonded neighbour is any atom within about 1.3 times the sum of the covalent radii, which at a saddle can be a mere contact. Energies count from the surface before the step, with any arriving gas far away. Stiff vibrations are the harmonic ones above 1300 cm⁻¹, of the atoms around the reacting bonds alone. An atom's moment is that within its Voronoi cell. A slab's gap and edges are those of the whole thin slab at its k-points, surface states and underside included, so they aren't the material's own. Those points omit Γ, so they can overstate even the slab's gap, and serve only to compare states. The dipole is the whole cell's, and is positive where its positive end is on top. Bader's charges are left out where their basins were doubtful, and on a slab with covalent bonds between like atoms, where their signs can mislead. Hirshfeld's are on another scale, and are usually several times smaller. ", "in_order": [{"state": "the surface before the step", "is": "a minimum", "lengths_Å": {"Ge46–Ge40": 2.43}, "bonded_neighbours_Å": {"Ge40": "Ge50 2.42, Ge46 2.43, Ge49 2.43, Ge31 2.45", "Ge46": "F64 1.74, Ge39 2.42, Ge40 2.43, Ge37 2.43"}, "hirshfeld_charges_e": {"Ge40": 0.0, "Ge46": 0.21}, "gap_eV": {"r²SCAN+rVV10": 1.37, "HSE06-D3(BJ)": 1.72}, "band_edges_from_the_vacuum_eV": {"r²SCAN+rVV10": {"highest_filled": -7.42, "lowest_empty": -6.05}, "HSE06-D3(BJ)": {"highest_filled": -7.72, "lowest_empty": -6.0}}, "dipole_e_Å": -1.97}, {"state": "the arriving gas", "is": "an atom of H", "bonded_neighbours_Å": {"H73": "none"}, "hirshfeld_charges_e": {"H73": 0.0}, "moments_muB": {"molecule": 1.0, "H73": 1.0}}, {"state": "the path's start", "is": "no minimum, but the outer end of the line along which the etchant was led", "energy_eV": -0.04, "lengths_Å": {"Ge46–H73": 4.08, "Ge46–Ge40": 2.43}}, {"state": "the path's end", "is": "a minimum", "energy_eV": -1.08, "lengths_Å": {"Ge46–H73": 1.53, "Ge46–Ge40": 3.2}, "stiff_vibrations_per_cm": [2110], "bonded_neighbours_Å": {"Ge40": "Ge50 2.42, Ge49 2.42, Ge31 2.44", "Ge46": "H73 1.53, F64 1.77, Ge37 2.44, Ge39 2.44", "H73": "Ge46 1.53"}, "hirshfeld_charges_e": {"Ge40": 0.03, "Ge46": 0.26, "H73": -0.02}, "moments_muB": {"cell": 1.0, "Ge40": 0.45}, "gap_eV": {"r²SCAN+rVV10": 0.21, "HSE06-D3(BJ)": 0.52}, "dipole_e_Å": -1.8}]}, "structures": {"about": "Positions in Å of the reacting groups and the atoms that hold them, with the vacuum along +z. The minima and saddles are r²SCAN+rVV10's. The slab is periodic in its plane, so two bonded atoms may be printed a cell apart.", "the path's start": "Ge31 6.01 8.08 11.63; Ge37 2.01 8.07 14.08; Ge39 4.01 4.61 14.08; Ge40 6.02 8.07 14.08; Ge46 4.02 6.92 14.83; Ge49 8.02 6.92 14.83; Ge50 6.02 10.38 14.82; F64 4.02 6.92 16.57; H73 2.40 6.03 18.46", "the path's end": "Ge31 6.02 8.09 11.60; Ge37 2.00 8.06 14.11; Ge39 3.98 4.61 14.12; Ge40 5.86 7.99 14.03; Ge46 3.38 6.57 15.45; Ge49 7.89 6.91 14.81; Ge50 5.93 10.29 14.81; F64 4.73 7.35 16.28; H73 2.52 6.09 16.64"}, "notes_on_the_results": {"doubts": ["The relaxation of the surface before the step ran out of steps, with a largest force of 0.06 eV/Å."]}, "run_times": ["search for the step's paths with the learned potential PET-MAD and D3(BJ), 2 runs (73 atoms): 963 to 2,298 s each on 16 vCPUs (AMD EPYC, Intel Xeon).", "starts for a second search with the learned potential PET-MAD and D3(BJ), 2 runs (73 atoms): 75 to 163 s each on 8 vCPUs (AMD EPYC).", "searches for saddles and their ends with a learned potential, and not DFT, 2 runs (73 atoms): 27 to 131 s each on one shared H100.", "single points on a second search's paths with the learned potential PET-MAD and D3(BJ), 2 runs (73 atoms): 19 to 21 s each on 4 vCPUs (AMD EPYC).", "search for the lowest product with the learned potential PET-MAD and D3(BJ) (73 atoms): 112 s on 16 vCPUs (AMD EPYC).", "search for open lines to the bond with the learned potential PET-MAD and D3(BJ) (73 atoms): 320 s on 16 vCPUs (AMD EPYC).", "first guesses at the step's saddles with the learned potential PET-MAD and D3(BJ) (73 atoms): 205 s on 16 vCPUs (AMD EPYC).", "relaxations with a learned potential, and not DFT (73 atoms): 18 s on one shared H100.", "checks of the proposed structures with the learned potential PET-MAD and D3(BJ) (73 atoms): 20 s on 8 vCPUs (AMD EPYC).", "search for an intact product with the learned potential PET-MAD and D3(BJ) (73 atoms): 197 s on 16 vCPUs (Intel Xeon).", "single points of a molecule or a capped cluster in HSE06-D3(BJ), ωB97M-V, r²SCAN+rVV10, in a triple-zeta basis, in PySCF, 2 runs (23 to 24 atoms): 179 to 591 s each on 16 vCPUs (AMD EPYC).", "single points of a molecule or a capped cluster in HSE06-D3(BJ), ωB97M-V, r²SCAN+rVV10, in a triple-zeta basis, in PySCF (1 atoms): 7 s on 8 vCPUs (Intel Xeon)."]}